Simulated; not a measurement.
{"formula": "LaCuO3", "space_group": "Pm-3m", "property": "vacancy", "of": {"defect": "Cu vacancy", "charge": 0}, "method": {"name": "r²SCAN supercell, relaxed in a fixed cell", "program": "dft", "known_error": "In 25 pure metals the vacancy's energy was 0.3 eV from the measured one on average and up to 1.1 eV off, and five vacancies other than O's in compounds with a gap were 0.2 to 1.1 eV too low; no alloy or metallic compound was checked, and of magnetic compounds only two oxides, whose O vacancies were 0.3 and 0.9 eV too high."}, "notes": ["It is in an antiferromagnetic supercell of 80 atoms that repeats every 10.9 Å.", "In the compound the chemical potential of Cu is at most its element's, and wherever it is lower, the vacancy costs less by as much.", "Only the neutral defect was calculated, though in a crystal with a gap a charged one may cost less.", "The remaining notes are on the crystal's structure and ground state.", "A real form can lie above another if it is made at high pressure or temperature. DFT can also misrank two forms, as r²SCAN puts rutile above anatase, and hcp Co above bcc.", "r²SCAN can choose the wrong magnetic order, or give one to a crystal that really has none."], "caution": "Some of these results are doubtful; see the notes after them.", "structure": {"cell": {"a": 3.841}, "sites": [["La", "1a", 0, 0, 0], ["Cu", "1b", 0.5, 0.5, 0.5], ["O", "3c", 0, 0.5, 0.5]], "relaxed_in": "r²SCAN", "starting_structure": "a measured one from the Crystallography Open Database"}, "values": {"formation_energy_with_its_atom_put_in_its_element_eV": 3.62, "the_same_with_no_atom_moved_eV": 4.67, "element_as": "fcc Cu (space group Fm-3m)", "change_of_net_moment_muB": null}, "ground_state": {"method": "r²SCAN", "program": "dft", "energy_above_hull_meV_per_atom": 18, "magnetic_order": "antiferromagnetic"}, "notes_on_the_results": {"notes": ["Another defect let the crystal relax to a form that is 16 meV per atom lower, so the crystal is unstable at 0 K, and these numbers are for the undistorted form.", "Relaxing moves the nearest atoms: 6 O by 0.09 Å outwards.", "It has a net moment of 0.17 μB. This cell's electrons don't divide between the spins in whole numbers, as a lone defect's would, so its moment is unsure. The crystal's gap in r²SCAN is 0.14 eV, and the vacancy leaves 2.1 empty states in it, about 0.1 eV above the valence band (from −0.7 to 0.4 eV in this cell). Electrons or holes crowd the band of so small a cell, and an estimate of that, 0.02 eV, has been taken off the energy.", "A learned potential (PET-OMat) finds the crystal itself ready to distort, which may be its own error, so DFT started from the undistorted crystal. There was no general search for other minima, and one may be lower. Three further starting structures for DFT had a new bond between two of the vacancy's anions. Those gave no clearly lower form. Also relaxed: the same site from a starting structure with bonded anions, 1.08 eV higher (its largest move is O's 0.63 Å and its shortest new contact is O–O at 1.48 Å).", "The remaining notes are on the crystal's structure and ground state.", "The crystal's relaxation began in space group P4/mmm with 5 atoms in the primitive cell, and ended within 0.03 Å of the higher symmetry of space group Pm-3m.", "The crystal lies 18 meV per atom above another structure of this formula, a measured one (COD 1551940) in space group R-3c.", "Without a U, the gap in r²SCAN of a compound with moments on an open d shell can be several times too narrow."]}, "run_times": {"this_property": ["The learned potential PET-OMat, relaxations of a supercell with a vacancy (79 atoms, 1 defect position): 70 s on 16 vCPUs (AMD EPYC).", "r²SCAN relaxation in a fixed cell, 5 runs (16 k-points, spin-polarised): from 46 s (80 atoms, 4 steps) to 2.1 min (79 atoms, 7 steps) on 16 vCPUs (AMD EPYC), summing to 7.3 min.", "r²SCAN single point, 6 runs (79 atoms, spin-polarised): from 34 s (16 k-points) to 95 s (75 k-points) on 16 vCPUs (AMD EPYC), summing to 5.7 min.", "r²SCAN single point, 2 runs (10 atoms, spin-polarised): 8 s (128 k-points) and 12 s (600 k-points) on 4 vCPUs (AMD EPYC).", "Together these used 3.8 vCPU-hours.", "Its runs, timed or not, include those on the perfect crystal, but not any shared ones behind its element's energy."]}}